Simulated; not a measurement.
{"formula": "BiAlGeO5", "space_group": "C2/c", "property": "orbital make-up of the electronic states", "method": {"name": "r²SCAN, with Löwdin's projections of the states", "program": "our DFT code", "known_error": "In our tests on 61 crystals, our DFT code and VASP agreed within 0.05 eV on a centre and 1 point on a share nine times in ten, but another choice of orbitals often changes a share by 10 to 60% of itself, and typically moves a centre by 0.1 eV, or by 0.3 for an early metal's d and 0.7 for a metal's p."}, "notes": ["Our DFT code projects the states on free atoms' orbitals, made orthogonal by Löwdin's method, and our own script averages over energy, so counts and shares are approximate.", "A shell's centre is the mean energy of the middle 80% of its filled states, over all its element's atoms, and its marks are the means around their 10% and 90% points. Its count includes its share of the bonds, so a formally empty shell has one too.", "What a shell has below the lowest energy that is counted, as in the 2s bands of N, O and F, is left out, so its count can be short.", "Energies are from the valence-band top, and states are counted down to −12 eV, or −17 for Bi 6s and Ge 4s. A shell may have gaps between its marks, so its centre is a mean and needn't be a level. Weight in a distant band can pull a mark far out, and the centre too.", "The shares of the highest filled and the lowest empty state are means over any states that are degenerate with them. Those within 0.3 eV can differ, since a flatter band nearby can outweigh that state.", "The rest of the states lies in shells that aren't named, such as most elements' outer s, or in no orbital, as between the atoms.", "These states are calculated without spin–orbit coupling, which would split Bi 6p.", "The remaining notes are on the crystal's structure and ground state.", "With spin–orbit coupling a gap in r²SCAN is usually too narrow, so it needn't be nearer the real one than the gap without."], "structure": {"cell": {"a": 6.626, "b": 8.868, "c": 6.948, "beta": 112.59}, "sites": [["Bi", "4e", 0, 0.3092, 0.25], ["Al", "4a", 0, 0, 0], ["Ge", "4e", 0, 0.6778, 0.25], ["O", "4e", 0, 0.0676, 0.25], ["O", "8f", 0.1051, 0.205, 0.6029], ["O", "8f", 0.2002, 0.4322, 0.9319]], "relaxed_in": "r²SCAN", "starting_structure": "a calculated one from the Alexandria database"}, "values": {"filled_shells": {"Bi 6s": {"electrons_per_atom": 1.8, "centre_eV": -8.19, "lower_mark_eV": -9.8, "upper_mark_eV": -0.7}, "Bi 6p": {"electrons_per_atom": 1.3, "centre_eV": -3.82, "lower_mark_eV": -5.5, "upper_mark_eV": -1.7}, "Al 3p": {"electrons_per_atom": 0.7, "centre_eV": -4.34, "lower_mark_eV": -6.9, "upper_mark_eV": -2.2}, "Ge 4s": {"electrons_per_atom": 0.5, "centre_eV": -7.64, "lower_mark_eV": -8.3, "upper_mark_eV": -5.4}, "Ge 4p": {"electrons_per_atom": 1.0, "centre_eV": -4.66, "lower_mark_eV": -6.2, "upper_mark_eV": -2.4}, "O 2p": {"electrons_per_atom": 5.1, "centre_eV": -2.9, "lower_mark_eV": -6.2, "upper_mark_eV": -0.8}}, "shares_within_0.3_eV_of_the_valence_band_top_percent": {"O 2p": 81, "Bi 6s": 14, "Bi 6p": 2, "Ge 4p": 1, "the rest": 2}, "shares_within_0.3_eV_of_the_conduction_band_bottom_percent": {"Bi 6p": 73, "O 2p": 14, "Al 3p": 2, "Ge 4s": 1, "the rest": 10}, "shares_of_the_highest_filled_state_percent": {"O 2p": 79, "Bi 6s": 17, "Bi 6p": 3, "the rest": 1}, "shares_of_the_lowest_empty_state_percent": {"Bi 6p": 77, "O 2p": 10, "Al 3p": 2, "Ge 4s": 1, "Bi 6s": 1, "the rest": 9}}, "ground_state": {"method": "r²SCAN", "program": "our DFT code", "energy_above_hull_meV_per_atom": 38, "magnetic_order": "none"}, "notes_on_the_results": {"notes": ["The remaining notes are on the crystal's structure and ground state.", "Another structure of this formula, one built by analogy with a form of YAlGeO₅, in space group Pbam, lies 25 meV per atom below the crystal.", "Without spin–orbit coupling, a wide gap in r²SCAN of an oxide of Bi is typically within about 10% of the measured edge of absorption."]}, "run_times": {"this_property": ["Our DFT code, r²SCAN single point with density of states (16 atoms, 100 k-points, 1,089-point k-mesh for the density of states): 25 s on 16 vCPUs (AMD EPYC)."]}}